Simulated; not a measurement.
{"formula": "FeRhF6", "space_group": "R-3", "property": "orbital make-up of the electronic states", "method": {"name": "r²SCAN+U (U = 2.5 eV on Fe), with Löwdin's projections of the states", "program": "our DFT code", "known_error": "In our tests on eleven compounds of Cr to Ni, VASP's U, which acts on other orbitals than our DFT code's, gave the d states 1 to 9 points more of the valence edge, in one made the lowest empty state another band's, and moved the d states' centre up by up to 0.4 eV and the anion's p down by up to 0.6 in the five where those were compared, while another choice of orbitals often changes a share by 10 to 60% of itself."}, "notes": ["Our DFT code projects the states on free atoms' orbitals, made orthogonal by Löwdin's method, and our own script averages over energy, so counts and shares are approximate.", "A shell's centre is the mean energy of the middle 80% of its filled states, over all its element's atoms, and its marks are the means around their 10% and 90% points. Its count includes its share of the bonds, so a formally empty shell has one too.", "What a shell has below the lowest energy that is counted, as in the 2s bands of N, O and F, is left out, so its count can be short.", "Energies are from the valence-band top, and states are counted down to −12 eV. A shell may have gaps between its marks, so its centre is a mean and needn't be a level. Weight in a distant band can pull a mark far out, and the centre too.", "The U lowers the filled states of the shell that it acts on and raises the empty ones, so these figures depend on its size.", "The shares of the highest filled and the lowest empty state are means over any states that are degenerate with them. Those within 0.3 eV can differ, since a flatter band nearby can outweigh that state.", "The rest of the states lies in shells that aren't named, such as most elements' outer s, or in no orbital, as between the atoms. Most metals' empty p shells aren't projected on, so their neighbours' counts and shares take in part of that weight.", "The remaining notes are on the crystal's structure and ground state.", "In our tests on five chlorides and bromides, the gap in r²SCAN with a U was up to 1.5 eV too narrow. We have tested no fluoride, whose gap may be several eV too narrow.", "r²SCAN+U can choose the wrong magnetic order, or give one to a crystal that really has none."], "structure": {"cell": {"a": 4.967, "c": 13.601}, "sites": [["Fe", "3a", 0, 0, 0], ["Rh", "3b", 0, 0, 0.5], ["F", "18f", 0.0028, 0.3598, 0.7489]], "relaxed_in": "r²SCAN+U (U = 2.5 eV on Fe)", "starting_structure": "a calculated one from the Alexandria database"}, "values": {"filled_shells": {"Fe 3d": {"electrons_per_atom": 5.5, "centre_eV": -6.78, "lower_mark_eV": -8.3, "upper_mark_eV": -3.0}, "Rh 4d": {"electrons_per_atom": 7.0, "centre_eV": -1.77, "lower_mark_eV": -6.2, "upper_mark_eV": -0.1}, "F 2p": {"electrons_per_atom": 5.6, "centre_eV": -4.31, "lower_mark_eV": -6.6, "upper_mark_eV": -2.6}}, "shares_within_0.3_eV_of_the_valence_band_top_percent": {"Rh 4d": 73, "F 2p": 24, "Fe 3d": 2, "the rest": 1}, "shares_within_0.3_eV_of_the_conduction_band_bottom_percent": {"Fe 3d": 66, "Rh 4d": 24, "F 2p": 7, "the rest": 3}, "shares_of_the_highest_filled_state_percent": {"Rh 4d": 67, "F 2p": 31, "Fe 3d": 1, "the rest": 1}, "shares_of_the_lowest_empty_state_percent": {"Fe 3d": 62, "Rh 4d": 29, "F 2p": 5, "the rest": 4}, "other_spins_edge_below_the_valence_band_top_eV": 0.01, "other_spins_edge_above_the_conduction_band_bottom_eV": 0.98, "top_and_bottom_have_opposite_spins": true}, "ground_state": {"method": "r²SCAN+U", "program": "our DFT code", "energy_above_hull_meV_per_atom": 22, "magnetic_order": "ferromagnetic"}, "run_times": {"this_property": ["Our DFT code, r²SCAN+U single point with density of states (8 atoms, 6×6×6 k-mesh, 14×14×14 k-mesh for the density of states, spin-polarised): 16 s on 16 vCPUs (AMD EPYC)."]}}